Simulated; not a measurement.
{"formula": "MnHf4S8", "space_group": "R-3m", "property": "magnetic ground state among collinear orders", "method": {"name": "r²SCAN", "program": "dft", "known_error": "On metals of V to Ni other than oxides and halides in our tests, it told rightly whether a magnet has a net moment or is an antiferromagnet in 82 of 96, made strong magnets' net moments 14% too large on average, and gave moments to 13 of 22 that have no magnetic order. Its competing phases and elements may have used any of our builds. Put on one zero, their energies agreed within 0.13 meV per atom in nine of ten, but about one magnetic run in fifty ended in another state."}, "notes": ["The moments are spins alone, and a site's is that within a sphere whose radius is about 0.4 of its atom's shortest bond.", "A label such as Hf2 counts that element's sites, in the structure's order.", "The values with spin–orbit coupling rest on a further run, with no atom moved and the spins started along c. All the others leave it out.", "Plain r²SCAN's moments in the antiferromagnetic metals that we tested were about right where the measured ones are large, but 1 to 2 μB too high where those are about 2 μB or less. Plain r²SCAN also gives moments, small or large, to many metals that have no magnetic order.", "Without a U, r²SCAN can turn an insulating sulfide or selenide with moments into a metal, as r²SCAN did GaV₄S₈ in our tests, though most such metals had no gap in HSE06 either."], "caution": "Some of these results are doubtful; see the notes after them.", "structure": {"cell": {"a": 7.198, "c": 18.227}, "sites": [["Mn", "3a", 0, 0, 0], ["Hf", "3b", 0, 0, 0.5], ["Hf", "9d", 0.5, 0, 0.5], ["S", "6c", 0, 0, 0.2462], ["S", "18h", 0.1667, 0.8333, 0.5825]], "relaxed_in": "r²SCAN", "starting_structure": "a calculated one from the Alexandria database"}, "values": {"magnetic_order": "antiferromagnetic", "kind_of_order_is_decided_in_this_method": true, "net_moment_μB_per_formula_unit": 0.0, "site_moments_μB": {"Mn": [4.25, -4.25], "Hf2": [0.05, -0.05, 0.0]}, "with_spin_orbit": {"sizes_of_spin_moments_μB": {"Mn": 4.26}}, "without_it_on_the_same_k_points": {"sizes_of_spin_moments_μB": {"Mn": 4.26}}, "list_of_orders": [{"order": "the ground state's order (spins opposed in 2/3 of the Mn–Mn pairs at 7.20 Å and 1/3 at 7.37 Å)", "energy_meV_per_magnetic_atom": -33}, {"order": "spins opposed in none of the Mn–Mn pairs at 7.20 Å and all at 7.37 Å", "energy_meV_per_magnetic_atom": -4.8}, {"order": "parallel spins", "energy_meV_per_magnetic_atom": 0}, {"order": "spins opposed in 2/3 of the Mn–Mn pairs at 7.20 Å and 2/3 at 7.37 Å", "energy_meV_per_magnetic_atom": 13.5}]}, "ground_state": {"method": "r²SCAN", "program": "dft", "energy_above_hull_meV_per_atom": 18}, "notes_on_the_results": {"notes": ["By their coarse meshes of k-points, the list's energies can be several meV off.", "Spins are opposed in 2/3 of the Mn–Mn pairs at 7.20 Å and in 1/3 at 7.36 Å. The spins form alternating (101) layers, 5.9 Å apart. With its spins parallel, the net moment is 4.25 μB per formula unit, which counts the spin outside the spheres too.", "This is the lowest state found from six collinear starts. The list's distances and energies, per Mn, are from rougher runs with fewer k-points, on the structure relaxed from parallel spins. With the two compared states relaxed and with the full k-points, this state lies 23 meV per Mn below parallel spins."]}}